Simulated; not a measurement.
{"series": "Si in place of Rh at the grain boundaries of RhAl (CsCl type)", "what_changes": "the boundary", "about": "These values are gathered from the members' own records, and the series may have further members that aren't given here. A pair of members is compared in the methods that have both. The methods disagree on it if two put it in opposite orders, each by more than any stated margin, and it's otherwise too close to tell if one is within that margin. Signs are counted likewise. A percentage is null where the mean size is within the margin. Agreement between methods doesn't show that they're right.", "quantities": [{"quantity": "segregation energy, in eV: the guest's lowest form at the boundary less its lowest in the bulk, so negative where it's bound", "methods_and_checks": ["r²SCAN relaxations, from a learned potential's search, with the other methods as single points on those structures, scaled to their own lattices. They're at 0 K, with one guest in a small periodic cell. A guest is kept to its named sort of site, in the bulk too, though it may prefer another. In our tests on 6 cases in conducting compounds, twice the area moved the lowest segregation energy by 0.03 eV on average (3% of the mean size, and at most 0.05 eV), and the change in the work of separation by 0.02 eV on average (2% of the mean size, and at most 0.03 eV). Harder searches on other potentials found a form over 0.05 eV lower, in the bulk or at the boundary, in 1 of 20 random cases, and on the faces in 1 of 20. The wider cells were of NiAl, RuAl and TiN, the searches were in those, ZrN and TaN, and neither had a silicide or an antisite. Too few measurements could be compared to pass or fail our segregation energies in conducting compounds. Against the only one, a loosely measured free energy in NiAl, r²SCAN bound the guest too strongly, by 438% of the measured size."], "members": [{"member": "Σ3 (112)[1-10] symmetric tilt boundary", "r²SCAN": -1.33, "PBEsol": -1.24, "RPBE": -1.15}, {"member": "Σ5 (310)[001] symmetric tilt boundary", "r²SCAN": -2.6, "PBEsol": -2.39, "RPBE": -2.28}, {"member": "Σ3 (111)[1-10] symmetric tilt boundary", "r²SCAN": -2.27, "PBEsol": -2.19, "RPBE": -2.01}], "agreement": {"margin": 0.05, "all methods": {"on_each_member's_sign": {"agree": 3, "disagree": 0}, "on_each_pair's_order": {"agree": 3, "disagree": 0}}, "PBEsol against r²SCAN": {"on_each_member's_sign": {"agree": 3, "disagree": 0}, "on_each_pair's_order": {"agree": 3, "disagree": 0}, "mean_difference": 0.127, "mean_absolute_difference_as_percent_of_the_mean_size": 6.1, "mean_absolute_difference_in_changes_between_members_as_percent_of_their_mean_size": 10.2}, "RPBE against r²SCAN": {"on_each_member's_sign": {"agree": 3, "disagree": 0}, "on_each_pair's_order": {"agree": 3, "disagree": 0}, "mean_difference": 0.253, "mean_absolute_difference_as_percent_of_the_mean_size": 12.3, "mean_absolute_difference_in_changes_between_members_as_percent_of_their_mean_size": 11.0}}}, {"quantity": "change in the ideal work of separation, in eV for each guest, when the boundary is parted into two free faces, with the guest in its lowest form on or just under either face", "methods_and_checks": ["r²SCAN relaxations, from a learned potential's search, with the other methods as single points on those structures, scaled to their own lattices. They're at 0 K, with one guest in a small periodic cell. A guest is kept to its named sort of site, in the bulk too, though it may prefer another. In our tests on 6 cases in conducting compounds, twice the area moved the lowest segregation energy by 0.03 eV on average (3% of the mean size, and at most 0.05 eV), and the change in the work of separation by 0.02 eV on average (2% of the mean size, and at most 0.03 eV). Harder searches on other potentials found a form over 0.05 eV lower, in the bulk or at the boundary, in 1 of 20 random cases, and on the faces in 1 of 20. The wider cells were of NiAl, RuAl and TiN, the searches were in those, ZrN and TaN, and neither had a silicide or an antisite. Too few measurements could be compared to pass or fail our changes to cohesion in conducting compounds. r²SCAN had the right sign for 0 of 2 guests that mechanical tests find to strengthen NiAl's boundaries, or for 2 of 2 with the guest left where the cut finds it. No other compound was checked."], "members": [{"member": "Σ3 (112)[1-10] symmetric tilt boundary", "r²SCAN": -2.39, "PBEsol": -2.31, "RPBE": -1.93}, {"member": "Σ5 (310)[001] symmetric tilt boundary", "r²SCAN": -1.01, "PBEsol": -1.06, "RPBE": -0.78}, {"member": "Σ3 (111)[1-10] symmetric tilt boundary", "note": "So its faces are metastable, and the value of a guest that disturbs them is unsure by up to about 0.3 eV. ", "r²SCAN": -2.16, "PBEsol": -2.11, "RPBE": -1.79}], "agreement": {"margin": 0.05, "all methods": {"on_each_member's_sign": {"agree": 3, "disagree": 0}, "on_each_pair's_order": {"agree": 3, "disagree": 0}}, "PBEsol against r²SCAN": {"on_each_member's_sign": {"agree": 3, "disagree": 0}, "on_each_pair's_order": {"agree": 3, "disagree": 0}, "mean_difference": 0.0267, "mean_absolute_difference_as_percent_of_the_mean_size": 3.2, "mean_absolute_difference_in_changes_between_members_as_percent_of_their_mean_size": 9.4}, "RPBE against r²SCAN": {"on_each_member's_sign": {"agree": 3, "disagree": 0}, "on_each_pair's_order": {"agree": 3, "disagree": 0}, "mean_difference": 0.353, "mean_absolute_difference_as_percent_of_the_mean_size": 19.1, "mean_absolute_difference_in_changes_between_members_as_percent_of_their_mean_size": 16.7}}}]}